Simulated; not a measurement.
{"formula": "Rb3Tl2S4", "space_group": "C2/c", "property": "orbital make-up of the electronic states", "method": {"name": "r²SCAN+rVV10, with Löwdin's projections of the states", "program": "our DFT code", "known_error": "In our tests on 61 crystals, our DFT code and VASP agreed within 0.05 eV on a centre and 1 point on a share nine times in ten, but another choice of orbitals often changes a share by 10 to 60% of itself, and typically moves a centre by 0.1 eV, or by 0.3 for an early metal's d and 0.7 for a metal's p."}, "notes": ["Our DFT code projects the states on free atoms' orbitals, made orthogonal by Löwdin's method, and our own script averages over energy, so counts and shares are approximate.", "A shell's centre is the mean energy of the middle 80% of its filled states, over all its element's atoms, and its marks are the means around their 10% and 90% points. Its count includes its share of the bonds, so a formally empty shell has one too.", "Energies are from the Fermi level, and states are counted down to −17 eV. A shell may have gaps between its marks, so its centre is a mean and needn't be a level. Weight in a distant band can pull a mark far out, and the centre too.", "Densities of states are of both spins, and are converged to about 5%, except beside narrow peaks and in dips. Those at the Fermi level are averaged over about 0.1 eV, so beside a steep edge they take in its tail.", "The empty d shell of Rb isn't projected on, though those of Ca, Sr and Ba are. So the other atoms' figures take in part of that weight, and can read up to about a fifth higher than they would beside one of those three.", "The rest of the states lies in shells that aren't named, such as most elements' outer s, or in no orbital, as between the atoms. Most metals' empty p shells aren't projected on, so their neighbours' counts and shares take in part of that weight.", "These states are calculated without spin–orbit coupling, which would split Rb 4p and Tl 6p."], "values": {"filled_shells": {"Rb 4p": {"electrons_per_atom": 6.0, "centre_eV": -11.75, "lower_mark_eV": -12.1, "upper_mark_eV": -11.2}, "Tl 6s": {"electrons_per_atom": 1.3, "centre_eV": -6.72, "lower_mark_eV": -11.6, "upper_mark_eV": -2.4}, "Tl 6p": {"electrons_per_atom": 1.4, "centre_eV": null, "lower_mark_eV": null, "upper_mark_eV": -2.7}, "S 3p": {"electrons_per_atom": 4.9, "centre_eV": -2.69, "lower_mark_eV": -5.2, "upper_mark_eV": -2.0}}, "states_at_the_fermi_level_per_eV_per_atom": 0.38, "mean_states_per_eV_per_atom_in_ranges_from_the_fermi_level": {"−1.5 to 0 eV": 0.074, "−0.3 to 0 eV": 0.33, "0 to 0.3 eV": 0.28, "0 to 1.5 eV": 0.22}, "shares_at_the_fermi_level_percent": {"S 3p": 55, "Tl 6s": 30, "Tl 6p": 4, "the rest": 10}, "states_at_the_fermi_level_per_eV_per_atom_of_its_element": {"Tl 6s": 0.51, "Tl 6p": 0.069, "S 3p": 0.47}}, "structure": {"cell": {"a": 13.811, "b": 11.193, "c": 7.708, "beta": 92.8}, "sites": [["Rb", "4e", 0, 0.1149, 0.25], ["Rb", "8f", 0.1219, 0.3698, 0.5688], ["Tl", "8f", 0.1956, 0.1212, 0.9121], ["S", "8f", 0.1188, 0.3251, 0.0207], ["S", "8f", 0.1593, 0.0731, 0.5819]], "relaxed_in": "r²SCAN+rVV10", "starting_structure": "a calculated one from the Alexandria database"}, "ground_state": {"method": "r²SCAN+rVV10", "program": "our DFT code", "energy_above_hull_meV_per_atom": 67, "magnetic_order": "none"}, "notes_on_the_results": {"notes": ["Part of Tl 6p lies far down, among the s bands, which pull its lower mark down to −13.6 eV, and can pull its centre too, which comes out at −5.94 eV, so neither is given as a value.", "Within 1.5 eV of the Fermi level the density of states, per eV and atom and averaged over about 0.1 eV, is highest (0.43) at −0.05 eV. It stays above half of that from −0.23 to +0.33 eV. Unaveraged, it is under 0.002, as in a gap or a very light band, from about −1.78 to −0.63 eV."]}, "run_times": {"this_property": ["Our DFT code, r²SCAN+rVV10 single point with density of states (18 atoms, 80 k-points, 576-point k-mesh for the density of states): 2.7 min on 16 vCPUs (Intel Xeon)."]}}